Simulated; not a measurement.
{"formula": "C13H12F3N5", "space_group": "P-1", "property": "relaxed structure and formation energy", "method": {"name": "r²SCAN+rVV10", "program": "dft", "known_error": "On molecular and organic crystals with hydrogen in our tests, none with a Hubbard U, it put 14 formation energies 0.1 eV per atom below their measured enthalpies, and made volumes 5% too small, on average. Its competing phases and elements may have used any of our builds. Put on one zero, their energies agreed within 0.13 meV per atom in nine of ten, but about one magnetic run in fifty ended in another state."}, "notes": ["The hull is built from a list of measured and predicted phases of these elements, in the same method. Most of those were relaxed by a learned potential and then loosely by DFT, which in a few left the potential's cell as it was.", "The formation energy leaves out zero-point energy, which matters with so much hydrogen.", "The cohesive energy is relative to free atoms, and not to free molecules.", "An organic compound can lie far above the hull and still keep, since its bonds change only over high barriers.", "The groups are judged by their atoms' distances, and leave out bonds to metals.", "A label such as C1 counts that element's sites, in the structure's order.", "The formation energy is relative to graphite, H₂ molecules, N₂ molecules and F₂ molecules.", "Our list of phases has no other structure of this formula, so none was compared.", "In a crystal of molecules, the gap in r²SCAN+rVV10 was typically 35 to 45% narrower than by G₀W₀ in our tests."], "structure": {"cell": {"a": 7.046, "b": 8.838, "c": 10.374, "alpha": 85.51, "beta": 77.98, "gamma": 88.29}, "sites": [["C", "2i", -0.0004, 0.3175, 0.0811], ["C", "2i", 0.0739, 0.1722, 0.9168], ["C", "2i", 0.1493, 0.685, 0.9893], ["C", "2i", 0.1881, 0.0661, 0.8266], ["C", "2i", 0.274, 0.4081, 0.6357], ["C", "2i", 0.2952, 0.8243, 0.5269], ["C", "2i", 0.3065, 0.1068, 0.1916], ["C", "2i", 0.3309, 0.1946, 0.0574], ["C", "2i", 0.3416, 0.4524, 0.7442], ["C", "2i", 0.3584, 0.6827, 0.3245], ["C", "2i", 0.3921, 0.3185, 0.5471], ["C", "2i", 0.4241, 0.7265, 0.4335], ["C", "2i", 0.4746, 0.5931, 0.2354], ["H", "2i", 0.105, 0.0398, 0.7541], ["H", "2i", 0.1314, 0.4449, 0.6217], ["H", "2i", 0.2048, 0.1658, 0.266], ["H", "2i", 0.2214, 0.9609, 0.8807], ["H", "2i", 0.2531, -0.0072, 0.1882], ["H", "2i", 0.2171, 0.7185, 0.3069], ["H", "2i", 0.3258, 0.1153, 0.7744], ["H", "2i", 0.3412, 0.2847, 0.4622], ["H", "2i", 0.3999, 0.3034, 0.058], ["H", "2i", 0.4216, 0.1328, -0.0203], ["H", "2i", 0.4452, 0.0978, 0.2224], ["H", "2i", 0.4243, 0.5586, 0.1507], ["N", "2i", 0.0458, 0.5937, 0.82], ["N", "2i", 0.1024, 0.7763, 0.092], ["N", "2i", 0.1444, 0.2256, 0.0201], ["N", "2i", 0.2255, 0.5442, 0.8344], ["N", "2i", 0.2943, 0.5961, 0.9349], ["F", "2i", 0.1066, 0.7875, 0.5442], ["F", "2i", 0.3048, 0.9734, 0.4842], ["F", "2i", 0.3405, 0.8144, 0.6473]], "relaxed_in": "r²SCAN+rVV10", "before_relaxation": {"source": "a measured one from the Crystallography Open Database", "space_group": "P-1", "cell": {"a": 7.188, "b": 9.088, "c": 10.682, "alpha": 88.99, "beta": 79.16, "gamma": 88.44}, "sites": [["C", "2i", 0.0003, 0.3206, 0.0835], ["C", "2i", 0.0844, 0.1716, 0.9243], ["C", "2i", 0.1373, 0.6864, 0.9899], ["C", "2i", 0.2024, 0.0649, 0.8374], ["C", "2i", 0.2859, 0.4053, 0.6435], ["C", "2i", 0.2857, 0.8159, 0.5101], ["C", "2i", 0.2974, 0.1382, 0.2013], ["C", "2i", 0.3226, 0.1975, 0.0729], ["C", "2i", 0.3443, 0.4517, 0.7517], ["C", "2i", 0.3607, 0.6773, 0.3099], ["C", "2i", 0.407, 0.3176, 0.5589], ["C", "2i", 0.416, 0.723, 0.4193], ["C", "2i", 0.4795, 0.5904, 0.224], ["H", "2i", 0.136, 0.0386, 0.7714], ["H", "2i", 0.1667, 0.4327, 0.6277], ["H", "2i", 0.226, 0.2076, 0.2593], ["H", "2i", 0.2273, 0.9783, 0.8848], ["H", "2i", 0.2304, 0.0477, 0.2059], ["H", "2i", 0.2419, 0.7055, 0.294], ["H", "2i", 0.32, 0.1091, 0.7999], ["H", "2i", 0.3683, 0.2854, 0.4859], ["H", "2i", 0.3923, 0.2879, 0.0689], ["H", "2i", 0.3986, 0.1281, 0.0155], ["H", "2i", 0.419, 0.1198, 0.2239], ["H", "2i", 0.4416, 0.5601, 0.1502], ["N", "2i", 0.0505, 0.5902, 0.8188], ["N", "2i", 0.0851, 0.7801, 0.0906], ["N", "2i", 0.1454, 0.2282, 0.0286], ["N", "2i", 0.2247, 0.5439, 0.8388], ["N", "2i", 0.2836, 0.5991, 0.9411], ["F", "2i", 0.1072, 0.7743, 0.5262], ["F", "2i", 0.2811, 0.9527, 0.4765], ["F", "2i", 0.3182, 0.811, 0.6261]]}}, "values": {"formation_energy_eV_per_atom": -0.208, "energy_above_hull_meV_per_atom": 320, "cohesive_energy_eV_per_atom": 4.9, "band_gap_eV": 2.85, "gap_is_direct": true, "least_direct_gap_eV": 2.85, "density_g_per_cm3": 1.56, "volume_Å3_per_atom": 9.54, "magnetic_order": "none", "covalent_groups_of_non_metals_per_formula_unit": {"C13H12F3N5": 1}, "dimensions_of_bonding": 0, "is_polar": false, "nearest_neighbours_Å": {"C–H": 1.08, "C–N": 1.32, "C–F": 1.35, "N–N": 1.35, "C–C": 1.38}, "neighbours": {"C1 and C3": "2 N at 1.32 to 1.37 Å and 1 C at 1.40 Å", "C2": "2 N at 1.33 and 1.39 Å and 1 C at 1.48 Å", "C4 and C7": "3 H at 1.09 Å and 1 C at 1.48 to 1.52 Å", "C5, C10, C11 and C13": "1 H at 1.08 Å and 2 C at 1.38 to 1.40 Å (C–C–C 119 to 120°)", "C6": "3 F (2 at 1.35 and 1 at 1.36 Å) and 1 C at 1.49 Å", "C8": "2 H at 1.09 Å (107° apart), 1 N at 1.46 Å and 1 C at 1.52 Å (N–C–C 111°)", "C9": "2 C at 1.40 Å and 1 N at 1.40 Å", "C12": "3 C (2 at 1.39 and 1 at 1.49 Å)", "H1, H2, H3, H4, H5, H6, H7, H8, H9, H10, H11 and H12": "1 C at 1.08 to 1.09 Å", "N1 and N5": "1 C at 1.32 to 1.33 Å and 1 N at 1.35 to 1.36 Å (C–N–N 100 to 102°)", "N2": "2 C at 1.33 and 1.37 Å (103° apart)", "N3": "3 C (1 at 1.37, 1 at 1.39 and 1 at 1.46 Å)", "N4": "2 N at 1.35 and 1.36 Å and 1 C at 1.40 Å", "F1, F2 and F3": "1 C at 1.35 to 1.36 Å"}, "lowest_mixture_of_other_formulas": [{"formula": "NH4F", "space_group": "P-43m", "share_of_atoms": 0.545, "formation_energy_eV_per_atom": -0.962, "structure_is_from": "our own calculations"}, {"formula": "C", "share_of_atoms": 0.394}, {"formula": "N2", "space_group": "P4_2/mnm", "share_of_atoms": 0.061, "formation_energy_eV_per_atom": -0.047, "structure_is_from": "the Materials Project"}], "energy_above_that_mixture_meV_per_atom": 320}, "measured": ["Measured at an unlisted temperature: a = 7.188 Å, b = 9.088 Å, c = 10.682 Å, α = 88.99°, β = 79.16° and γ = 88.44° (Journal of the Chemical Society, Perkin Transactions 1, 2002; COD 7204471). The relaxed volume is 8.1% smaller. In the measured cell, the relaxed fractional coordinates put the farthest atom 0.55 Å from its measured place. One C atom's 3 nearest F in the measured crystal lie at a mean of 1.31 Å, and in the relaxed one the same atoms lie at a mean of 1.35 Å. Either the calculation or the measurement may be at fault, since published coordinates are often much less sure than the cell."], "notes_on_the_results": {"notes": ["DFT reaches this structure both by itself and after a learned potential has taken the relaxation's first steps. No distortion of lower symmetry was looked for, except any that an order of spins or orbitals brings, so the crystal may be unstable against one.", "Its volume ends 8% smaller than in the measured structure from which it began. The calculation leaves out thermal and zero-point expansion.", "The strongest bonds, judged by their lengths, form separate C₁₃H₁₂N₅F₃ groups, and the shortest contact between those is H–N at 2.37 Å. Between atoms other than H it is F–F at 2.89 Å.", "The NH₄F in the mixture lies 11 meV per atom below a measured form, which is in space group P6_3mc (COD 2107259).", "No moments survive from a start with parallel spins.", "The band gap is direct, at the zone-boundary point k = (0.5, 0.5, 0.5). The valence bands are as high at the zone-boundary point k = (0, 0.5, 0), to within 0.01 eV. Here k is in the reciprocal axes of the conventional cell."]}, "run_times": {"relaxation_and_ground_state": ["The learned potential PET-MAD, first guess at the structure, which DFT may not use (66 atoms): 60 s on 4 vCPUs (AMD EPYC).", "r²SCAN+rVV10 single point, 2 runs (66 atoms, 18 k-points, spin-polarised): 10 to 11 s each on 16 vCPUs (AMD EPYC).", "r²SCAN+rVV10 relaxation, 5 runs (66 atoms): from 12 s (18 k-points, 2 steps) to 64 s (18 k-points, 15 steps) on 16 vCPUs (Intel Xeon), summing to 3.2 min.", "r²SCAN+rVV10 single point with band energies, 2 runs (66 atoms, 18 k-points): 9 s (bands at 15 k-points) and 54 s (bands at 82 k-points) on 16 vCPUs (Intel Xeon).", "Together these used 78 vCPU-minutes."]}}